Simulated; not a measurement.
{"series": "A free film of ZrO2, 6 layers of cations thick, with 4 in each, at its crystal's own lattice, doped with 1 × (1 Sr for Zr and 1 O vacancy) in the cell", "what_changes": "the phase and its face", "about": "These values are gathered from the members' own records, and the series may have further members that aren't given here. A pair of members is compared in the methods that have both. The methods disagree on it if two put it in opposite orders, each by more than any stated margin, and it's otherwise too close to tell if one is within that margin. Signs are counted likewise. A percentage is null where the mean size is within the margin. Agreement between methods doesn't show that they're right.", "quantities": [{"quantity": "the segregation energy from the middle to the top layer, in eV for each atom of the first-named dopant", "methods_and_checks": ["Single points, in VASP unless another code is named, on r²SCAN+rVV10 structures that the learned potential PET-MAD searched, at 0 K with static nuclei. One-shot HSE06 is HSE06's energy and levels on r²SCAN+rVV10's orbitals, without self-consistency. Each member is in the lowest form that was found to keep its phase and its dopants' depth, and their sites in those needn't be alike. r²SCAN+rVV10's segregation energies, against 4 estimated from annealed surfaces (Y in ZrO2 and Al2O3, Ca in MgO and Mg in Al2O3): 143% off on average (our mark is 50%), and 3 are too large in size; 4 of 4 have the right sign. This missed our marks. Their trends across dopants, and the solution energies, are unchecked. A search with twice the effort, from another seed, found a lower form, by over 0.05 eV a cell, in 3 of 35 of the dopants' depths that keep their phase. The largest gain was 1.05 eV a cell, or 70% of their mean solution energy."], "members": [{"member": "antipolar orthorhombic (Pbca), (001)", "note": "Its record lists doubts. With the dopants in the second layer, the O vacancy has ended at or partly at the top face, so the values there include its own segregation. Both faces are grooved, as each outer plane has only half of its cations, in ridges. The layers here are equal groups of cations in order of height, so the top one is the ridge and half of the plane under it, and the second has the rest of that plane and half of the next. The middle has that one's other half, so a dopant there can lie as near a face as one in the second layer. Depths count from halfway up the ridge.", "r²SCAN+rVV10": -1.872, "r²SCAN": -1.788, "PBEsol": -1.595, "LDA": -1.614, "one-shot HSE06": -1.748}, {"member": "monoclinic (P2₁/c), (-111)", "note": "Its record lists doubts. With the dopants in the second layer, the O vacancy has ended at or partly at the top face, so the values there include its own segregation.", "r²SCAN+rVV10": -2.407, "r²SCAN": -2.346, "PBEsol": -2.308, "LDA": -2.428, "one-shot HSE06": -2.39}, {"member": "monoclinic (P2₁/c), (001)", "note": "Its record lists doubts.", "r²SCAN+rVV10": -2.098, "r²SCAN": -2.057, "PBEsol": -1.942, "LDA": -2.107, "one-shot HSE06": -2.055}, {"member": "monoclinic (P2₁/c), (111)", "note": "Its record lists doubts.", "r²SCAN+rVV10": -2.011, "r²SCAN": -1.947, "PBEsol": -1.822, "LDA": -1.917, "one-shot HSE06": -2.005}, {"member": "polar orthorhombic (Pca2₁), (001), with 2 × (OH⁻ added on the polarisation's positive face and H⁺ added on its negative one)", "note": "Its record lists doubts. With the dopants in the middle, the bonds of a face's layer change by 0.48 Å, though the film passes our mark, so the values that count from it include that rearrangement. Its top is the polarisation's negative face.", "r²SCAN+rVV10": -1.621, "r²SCAN": -1.492, "PBEsol": -1.414, "LDA": -1.571, "one-shot HSE06": -1.444}, {"member": "polar orthorhombic (Pca2₁), (010)", "note": "Its record lists doubts. With the dopants in the middle, the bonds of a face's layer change by 0.38 Å, though the film passes our mark, so the values that count from it include that rearrangement.", "r²SCAN+rVV10": -0.995, "r²SCAN": -0.913, "PBEsol": -0.714, "LDA": -0.748, "one-shot HSE06": -0.821}, {"member": "polar orthorhombic (Pca2₁), (100)", "note": "Its record lists doubts. With the dopants in the second layer, the O vacancy has ended at or partly at the top face, so the values there include its own segregation. With the dopants in the middle, the bonds of a face's layer change by 0.40 Å, though the film passes our mark, so the values that count from it include that rearrangement.", "r²SCAN+rVV10": -1.948, "r²SCAN": -1.843, "PBEsol": -1.813, "LDA": -2.014, "one-shot HSE06": -1.865}, {"member": "polar orthorhombic (Pca2₁), (111), with 1 × (OH⁻ added on the polarisation's positive face and H⁺ added on its negative one)", "note": "Its record lists doubts. With the dopants in the middle, a lower form only narrowly fails our mark for keeping the phase, so no value here counts from there. Its top is the polarisation's negative face."}, {"member": "tetragonal (P4₂/nmc), (101)", "note": "Its record lists doubts. With the dopants in the middle, the bonds of a face's layer change by 0.39 Å, though the film passes our mark, so the values that count from it include that rearrangement.", "r²SCAN+rVV10": -1.989, "r²SCAN": -1.883, "PBEsol": -1.813, "LDA": -1.993, "one-shot HSE06": -1.881}], "agreement": {"margin": 0.03, "all methods": {"on_each_member's_sign": {"agree": 8, "disagree": 0}, "on_each_pair's_order": {"agree": 25, "disagree": 2, "too_close_to_tell": 1}}, "r²SCAN against r²SCAN+rVV10": {"on_each_member's_sign": {"agree": 8, "disagree": 0}, "on_each_pair's_order": {"agree": 27, "disagree": 0, "too_close_to_tell": 1}, "mean_difference": 0.084, "mean_absolute_difference_as_percent_of_the_mean_size": 4.5, "mean_absolute_difference_in_changes_between_members_as_percent_of_their_mean_size": 7.6}, "PBEsol against r²SCAN+rVV10": {"on_each_member's_sign": {"agree": 8, "disagree": 0}, "on_each_pair's_order": {"agree": 25, "disagree": 0, "too_close_to_tell": 3}, "mean_difference": 0.19, "mean_absolute_difference_as_percent_of_the_mean_size": 10.2, "mean_absolute_difference_in_changes_between_members_as_percent_of_their_mean_size": 16.9}, "LDA against r²SCAN+rVV10": {"on_each_member's_sign": {"agree": 8, "disagree": 0}, "on_each_pair's_order": {"agree": 25, "disagree": 1, "too_close_to_tell": 2}, "mean_difference": 0.0686, "mean_absolute_difference_as_percent_of_the_mean_size": 5.0, "mean_absolute_difference_in_changes_between_members_as_percent_of_their_mean_size": 31.2}, "one-shot HSE06 against r²SCAN+rVV10": {"on_each_member's_sign": {"agree": 8, "disagree": 0}, "on_each_pair's_order": {"agree": 26, "disagree": 0, "too_close_to_tell": 2}, "mean_difference": 0.0915, "mean_absolute_difference_as_percent_of_the_mean_size": 4.9, "mean_absolute_difference_in_changes_between_members_as_percent_of_their_mean_size": 17.7}}}, {"quantity": "the segregation energy from the middle to the second layer, in eV for each atom of the first-named dopant", "methods_and_checks": ["Single points, in VASP unless another code is named, on r²SCAN+rVV10 structures that the learned potential PET-MAD searched, at 0 K with static nuclei. One-shot HSE06 is HSE06's energy and levels on r²SCAN+rVV10's orbitals, without self-consistency. Each member is in the lowest form that was found to keep its phase and its dopants' depth, and their sites in those needn't be alike. r²SCAN+rVV10's segregation energies, against 4 estimated from annealed surfaces (Y in ZrO2 and Al2O3, Ca in MgO and Mg in Al2O3): 143% off on average (our mark is 50%), and 3 are too large in size; 4 of 4 have the right sign. This missed our marks. Their trends across dopants, and the solution energies, are unchecked. A search with twice the effort, from another seed, found a lower form, by over 0.05 eV a cell, in 3 of 35 of the dopants' depths that keep their phase. The largest gain was 1.05 eV a cell, or 70% of their mean solution energy."], "members": [{"member": "antipolar orthorhombic (Pbca), (001)", "note": "Its record lists doubts. With the dopants in the second layer, the O vacancy has ended at or partly at the top face, so the values there include its own segregation. Both faces are grooved, as each outer plane has only half of its cations, in ridges. The layers here are equal groups of cations in order of height, so the top one is the ridge and half of the plane under it, and the second has the rest of that plane and half of the next. The middle has that one's other half, so a dopant there can lie as near a face as one in the second layer. Depths count from halfway up the ridge.", "r²SCAN+rVV10": -0.582, "r²SCAN": -0.559, "PBEsol": -0.473, "LDA": -0.428, "one-shot HSE06": -0.552}, {"member": "monoclinic (P2₁/c), (-111)", "note": "Its record lists doubts. With the dopants in the second layer, the O vacancy has ended at or partly at the top face, so the values there include its own segregation.", "r²SCAN+rVV10": -0.793, "r²SCAN": -0.726, "PBEsol": -0.776, "LDA": -0.959, "one-shot HSE06": -0.756}, {"member": "monoclinic (P2₁/c), (001)", "note": "Its record lists doubts.", "r²SCAN+rVV10": -0.657, "r²SCAN": -0.76, "PBEsol": -0.626, "LDA": -0.487, "one-shot HSE06": -0.92}, {"member": "monoclinic (P2₁/c), (111)", "note": "Its record lists doubts.", "r²SCAN+rVV10": -1.122, "r²SCAN": -1.146, "PBEsol": -1.093, "LDA": -1.069, "one-shot HSE06": -1.301}, {"member": "polar orthorhombic (Pca2₁), (010)", "note": "Its record lists doubts. With the dopants in the middle, the bonds of a face's layer change by 0.38 Å, though the film passes our mark, so the values that count from it include that rearrangement.", "r²SCAN+rVV10": 0.221, "r²SCAN": 0.168, "PBEsol": 0.285, "LDA": 0.41, "one-shot HSE06": 0.159}, {"member": "polar orthorhombic (Pca2₁), (100)", "note": "Its record lists doubts. With the dopants in the second layer, the O vacancy has ended at or partly at the top face, so the values there include its own segregation. With the dopants in the middle, the bonds of a face's layer change by 0.40 Å, though the film passes our mark, so the values that count from it include that rearrangement.", "r²SCAN+rVV10": -0.649, "r²SCAN": -0.584, "PBEsol": -0.716, "LDA": -0.83, "one-shot HSE06": -0.635}, {"member": "tetragonal (P4₂/nmc), (101)", "note": "Its record lists doubts. With the dopants in the middle, the bonds of a face's layer change by 0.39 Å, though the film passes our mark, so the values that count from it include that rearrangement.", "r²SCAN+rVV10": -0.776, "r²SCAN": -0.747, "PBEsol": -0.742, "LDA": -0.817, "one-shot HSE06": -0.75}], "agreement": {"margin": 0.03, "all methods": {"on_each_member's_sign": {"agree": 7, "disagree": 0}, "on_each_pair's_order": {"agree": 15, "disagree": 3, "too_close_to_tell": 3}}, "r²SCAN against r²SCAN+rVV10": {"on_each_member's_sign": {"agree": 7, "disagree": 0}, "on_each_pair's_order": {"agree": 16, "disagree": 1, "too_close_to_tell": 4}, "mean_difference": 0.000571, "mean_absolute_difference_as_percent_of_the_mean_size": 7.6, "mean_absolute_difference_in_changes_between_members_as_percent_of_their_mean_size": 17.5}, "PBEsol against r²SCAN+rVV10": {"on_each_member's_sign": {"agree": 7, "disagree": 0}, "on_each_pair's_order": {"agree": 18, "disagree": 0, "too_close_to_tell": 3}, "mean_difference": 0.031, "mean_absolute_difference_as_percent_of_the_mean_size": 7.3, "mean_absolute_difference_in_changes_between_members_as_percent_of_their_mean_size": 13.7}, "LDA against r²SCAN+rVV10": {"on_each_member's_sign": {"agree": 7, "disagree": 0}, "on_each_pair's_order": {"agree": 18, "disagree": 0, "too_close_to_tell": 3}, "mean_difference": 0.0254, "mean_absolute_difference_as_percent_of_the_mean_size": 19.9, "mean_absolute_difference_in_changes_between_members_as_percent_of_their_mean_size": 43.2}, "one-shot HSE06 against r²SCAN+rVV10": {"on_each_member's_sign": {"agree": 7, "disagree": 0}, "on_each_pair's_order": {"agree": 17, "disagree": 2, "too_close_to_tell": 2}, "mean_difference": -0.0567, "mean_absolute_difference_as_percent_of_the_mean_size": 12.7, "mean_absolute_difference_in_changes_between_members_as_percent_of_their_mean_size": 30.7}}}, {"quantity": "the segregation energy from the second to the top layer, in eV for each atom of the first-named dopant", "methods_and_checks": ["Single points, in VASP unless another code is named, on r²SCAN+rVV10 structures that the learned potential PET-MAD searched, at 0 K with static nuclei. One-shot HSE06 is HSE06's energy and levels on r²SCAN+rVV10's orbitals, without self-consistency. Each member is in the lowest form that was found to keep its phase and its dopants' depth, and their sites in those needn't be alike. r²SCAN+rVV10's segregation energies, against 4 estimated from annealed surfaces (Y in ZrO2 and Al2O3, Ca in MgO and Mg in Al2O3): 143% off on average (our mark is 50%), and 3 are too large in size; 4 of 4 have the right sign. This missed our marks. Their trends across dopants, and the solution energies, are unchecked. A search with twice the effort, from another seed, found a lower form, by over 0.05 eV a cell, in 3 of 35 of the dopants' depths that keep their phase. The largest gain was 1.05 eV a cell, or 70% of their mean solution energy."], "members": [{"member": "antipolar orthorhombic (Pbca), (001)", "note": "Its record lists doubts. With the dopants in the second layer, the O vacancy has ended at or partly at the top face, so the values there include its own segregation. Both faces are grooved, as each outer plane has only half of its cations, in ridges. The layers here are equal groups of cations in order of height, so the top one is the ridge and half of the plane under it, and the second has the rest of that plane and half of the next. The middle has that one's other half, so a dopant there can lie as near a face as one in the second layer. Depths count from halfway up the ridge.", "r²SCAN+rVV10": -1.29, "r²SCAN": -1.229, "PBEsol": -1.122, "LDA": -1.186, "one-shot HSE06": -1.196}, {"member": "monoclinic (P2₁/c), (-111)", "note": "Its record lists doubts. With the dopants in the second layer, the O vacancy has ended at or partly at the top face, so the values there include its own segregation.", "r²SCAN+rVV10": -1.614, "r²SCAN": -1.619, "PBEsol": -1.531, "LDA": -1.469, "one-shot HSE06": -1.633}, {"member": "monoclinic (P2₁/c), (001)", "note": "Its record lists doubts.", "r²SCAN+rVV10": -1.441, "r²SCAN": -1.297, "PBEsol": -1.316, "LDA": -1.62, "one-shot HSE06": -1.135}, {"member": "monoclinic (P2₁/c), (111)", "note": "Its record lists doubts.", "r²SCAN+rVV10": -0.889, "r²SCAN": -0.801, "PBEsol": -0.729, "LDA": -0.848, "one-shot HSE06": -0.704}, {"member": "polar orthorhombic (Pca2₁), (010)", "note": "Its record lists doubts. With the dopants in the middle, the bonds of a face's layer change by 0.38 Å, though the film passes our mark, so the values that count from it include that rearrangement.", "r²SCAN+rVV10": -1.216, "r²SCAN": -1.081, "PBEsol": -1.0, "LDA": -1.158, "one-shot HSE06": -0.979}, {"member": "polar orthorhombic (Pca2₁), (100)", "note": "Its record lists doubts. With the dopants in the second layer, the O vacancy has ended at or partly at the top face, so the values there include its own segregation. With the dopants in the middle, the bonds of a face's layer change by 0.40 Å, though the film passes our mark, so the values that count from it include that rearrangement.", "r²SCAN+rVV10": -1.299, "r²SCAN": -1.259, "PBEsol": -1.097, "LDA": -1.184, "one-shot HSE06": -1.229}, {"member": "tetragonal (P4₂/nmc), (101)", "note": "Its record lists doubts. With the dopants in the middle, the bonds of a face's layer change by 0.39 Å, though the film passes our mark, so the values that count from it include that rearrangement.", "r²SCAN+rVV10": -1.213, "r²SCAN": -1.136, "PBEsol": -1.072, "LDA": -1.175, "one-shot HSE06": -1.13}], "agreement": {"margin": 0.03, "all methods": {"on_each_member's_sign": {"agree": 7, "disagree": 0}, "on_each_pair's_order": {"agree": 11, "disagree": 3, "too_close_to_tell": 7}}, "r²SCAN against r²SCAN+rVV10": {"on_each_member's_sign": {"agree": 7, "disagree": 0}, "on_each_pair's_order": {"agree": 19, "disagree": 0, "too_close_to_tell": 2}, "mean_difference": 0.0771, "mean_absolute_difference_as_percent_of_the_mean_size": 6.1, "mean_absolute_difference_in_changes_between_members_as_percent_of_their_mean_size": 24.5}, "PBEsol against r²SCAN+rVV10": {"on_each_member's_sign": {"agree": 7, "disagree": 0}, "on_each_pair's_order": {"agree": 18, "disagree": 0, "too_close_to_tell": 3}, "mean_difference": 0.156, "mean_absolute_difference_as_percent_of_the_mean_size": 12.2, "mean_absolute_difference_in_changes_between_members_as_percent_of_their_mean_size": 21.4}, "LDA against r²SCAN+rVV10": {"on_each_member's_sign": {"agree": 7, "disagree": 0}, "on_each_pair's_order": {"agree": 14, "disagree": 1, "too_close_to_tell": 6}, "mean_difference": 0.046, "mean_absolute_difference_as_percent_of_the_mean_size": 7.6, "mean_absolute_difference_in_changes_between_members_as_percent_of_their_mean_size": 43.8}, "one-shot HSE06 against r²SCAN+rVV10": {"on_each_member's_sign": {"agree": 7, "disagree": 0}, "on_each_pair's_order": {"agree": 16, "disagree": 2, "too_close_to_tell": 3}, "mean_difference": 0.137, "mean_absolute_difference_as_percent_of_the_mean_size": 11.1, "mean_absolute_difference_in_changes_between_members_as_percent_of_their_mean_size": 52.0}}}, {"quantity": "the solution energy in the middle, against the dopants' and the host's own compounds, in eV for each atom of the first-named dopant", "methods_and_checks": ["Single points, in VASP unless another code is named, on r²SCAN+rVV10 structures that the learned potential PET-MAD searched, at 0 K with static nuclei. One-shot HSE06 is HSE06's energy and levels on r²SCAN+rVV10's orbitals, without self-consistency. Each member is in the lowest form that was found to keep its phase and its dopants' depth, and their sites in those needn't be alike. r²SCAN+rVV10's segregation energies, against 4 estimated from annealed surfaces (Y in ZrO2 and Al2O3, Ca in MgO and Mg in Al2O3): 143% off on average (our mark is 50%), and 3 are too large in size; 4 of 4 have the right sign. This missed our marks. Their trends across dopants, and the solution energies, are unchecked. A search with twice the effort, from another seed, found a lower form, by over 0.05 eV a cell, in 3 of 35 of the dopants' depths that keep their phase. The largest gain was 1.05 eV a cell, or 70% of their mean solution energy."], "members": [{"member": "antipolar orthorhombic (Pbca), (001)", "note": "Its record lists doubts. With the dopants in the second layer, the O vacancy has ended at or partly at the top face, so the values there include its own segregation. Both faces are grooved, as each outer plane has only half of its cations, in ridges. The layers here are equal groups of cations in order of height, so the top one is the ridge and half of the plane under it, and the second has the rest of that plane and half of the next. The middle has that one's other half, so a dopant there can lie as near a face as one in the second layer. Depths count from halfway up the ridge.", "r²SCAN+rVV10": 0.42, "r²SCAN": 0.351, "PBEsol": 0.251, "LDA": 0.23, "one-shot HSE06": 0.256}, {"member": "monoclinic (P2₁/c), (-111)", "note": "Its record lists doubts. With the dopants in the second layer, the O vacancy has ended at or partly at the top face, so the values there include its own segregation.", "r²SCAN+rVV10": 1.532, "r²SCAN": 1.479, "PBEsol": 1.41, "LDA": 1.47, "one-shot HSE06": 1.453}, {"member": "monoclinic (P2₁/c), (001)", "note": "Its record lists doubts.", "r²SCAN+rVV10": 1.006, "r²SCAN": 1.055, "PBEsol": 0.902, "LDA": 0.792, "one-shot HSE06": 1.102}, {"member": "monoclinic (P2₁/c), (111)", "note": "Its record lists doubts.", "r²SCAN+rVV10": 1.377, "r²SCAN": 1.299, "PBEsol": 1.238, "LDA": 1.355, "one-shot HSE06": 1.308}, {"member": "polar orthorhombic (Pca2₁), (001), with 2 × (OH⁻ added on the polarisation's positive face and H⁺ added on its negative one)", "note": "Its record lists doubts. With the dopants in the middle, the bonds of a face's layer change by 0.48 Å, though the film passes our mark, so the values that count from it include that rearrangement. Its top is the polarisation's negative face.", "r²SCAN+rVV10": 0.189, "r²SCAN": 0.055, "PBEsol": -0.056, "LDA": 0.018, "one-shot HSE06": -0.077}, {"member": "polar orthorhombic (Pca2₁), (010)", "note": "Its record lists doubts. With the dopants in the middle, the bonds of a face's layer change by 0.38 Å, though the film passes our mark, so the values that count from it include that rearrangement.", "r²SCAN+rVV10": -0.214, "r²SCAN": -0.228, "PBEsol": -0.316, "LDA": -0.36, "one-shot HSE06": -0.241}, {"member": "polar orthorhombic (Pca2₁), (100)", "note": "Its record lists doubts. With the dopants in the second layer, the O vacancy has ended at or partly at the top face, so the values there include its own segregation. With the dopants in the middle, the bonds of a face's layer change by 0.40 Å, though the film passes our mark, so the values that count from it include that rearrangement.", "r²SCAN+rVV10": 1.33, "r²SCAN": 1.282, "PBEsol": 1.064, "LDA": 1.007, "one-shot HSE06": 1.183}, {"member": "polar orthorhombic (Pca2₁), (111), with 1 × (OH⁻ added on the polarisation's positive face and H⁺ added on its negative one)", "note": "Its record lists doubts. With the dopants in the middle, a lower form only narrowly fails our mark for keeping the phase, so no value here counts from there. Its top is the polarisation's negative face."}, {"member": "tetragonal (P4₂/nmc), (101)", "note": "Its record lists doubts. With the dopants in the middle, the bonds of a face's layer change by 0.39 Å, though the film passes our mark, so the values that count from it include that rearrangement.", "r²SCAN+rVV10": 0.267, "r²SCAN": 0.116, "PBEsol": 0.068, "LDA": 0.223, "one-shot HSE06": -0.027}], "agreement": {"margin": 0.03, "all methods": {"on_each_member's_sign": {"agree": 6, "disagree": 1, "too_close_to_tell": 1}, "on_each_pair's_order": {"agree": 26, "disagree": 0, "too_close_to_tell": 2}}, "r²SCAN against r²SCAN+rVV10": {"on_each_member's_sign": {"agree": 8, "disagree": 0}, "on_each_pair's_order": {"agree": 27, "disagree": 0, "too_close_to_tell": 1}, "mean_difference": -0.0623, "mean_absolute_difference_as_percent_of_the_mean_size": 9.4, "mean_absolute_difference_in_changes_between_members_as_percent_of_their_mean_size": 9.6}, "PBEsol against r²SCAN+rVV10": {"on_each_member's_sign": {"agree": 7, "disagree": 1}, "on_each_pair's_order": {"agree": 28, "disagree": 0}, "mean_difference": -0.168, "mean_absolute_difference_as_percent_of_the_mean_size": 21.2, "mean_absolute_difference_in_changes_between_members_as_percent_of_their_mean_size": 9.6}, "LDA against r²SCAN+rVV10": {"on_each_member's_sign": {"agree": 7, "disagree": 0, "too_close_to_tell": 1}, "on_each_pair's_order": {"agree": 27, "disagree": 0, "too_close_to_tell": 1}, "mean_difference": -0.147, "mean_absolute_difference_as_percent_of_the_mean_size": 18.5, "mean_absolute_difference_in_changes_between_members_as_percent_of_their_mean_size": 15.3}, "one-shot HSE06 against r²SCAN+rVV10": {"on_each_member's_sign": {"agree": 6, "disagree": 1, "too_close_to_tell": 1}, "on_each_pair's_order": {"agree": 28, "disagree": 0}, "mean_difference": -0.119, "mean_absolute_difference_as_percent_of_the_mean_size": 18.0, "mean_absolute_difference_in_changes_between_members_as_percent_of_their_mean_size": 19.5}}}, {"quantity": "the solution energy in the top layer, against the dopants' and the host's own compounds, in eV for each atom of the first-named dopant", "methods_and_checks": ["Single points, in VASP unless another code is named, on r²SCAN+rVV10 structures that the learned potential PET-MAD searched, at 0 K with static nuclei. One-shot HSE06 is HSE06's energy and levels on r²SCAN+rVV10's orbitals, without self-consistency. Each member is in the lowest form that was found to keep its phase and its dopants' depth, and their sites in those needn't be alike. r²SCAN+rVV10's segregation energies, against 4 estimated from annealed surfaces (Y in ZrO2 and Al2O3, Ca in MgO and Mg in Al2O3): 143% off on average (our mark is 50%), and 3 are too large in size; 4 of 4 have the right sign. This missed our marks. Their trends across dopants, and the solution energies, are unchecked. A search with twice the effort, from another seed, found a lower form, by over 0.05 eV a cell, in 3 of 35 of the dopants' depths that keep their phase. The largest gain was 1.05 eV a cell, or 70% of their mean solution energy."], "members": [{"member": "antipolar orthorhombic (Pbca), (001)", "note": "Its record lists doubts. With the dopants in the second layer, the O vacancy has ended at or partly at the top face, so the values there include its own segregation. Both faces are grooved, as each outer plane has only half of its cations, in ridges. The layers here are equal groups of cations in order of height, so the top one is the ridge and half of the plane under it, and the second has the rest of that plane and half of the next. The middle has that one's other half, so a dopant there can lie as near a face as one in the second layer. Depths count from halfway up the ridge.", "r²SCAN+rVV10": -1.452, "r²SCAN": -1.437, "PBEsol": -1.344, "LDA": -1.384, "one-shot HSE06": -1.492}, {"member": "monoclinic (P2₁/c), (-111)", "note": "Its record lists doubts. With the dopants in the second layer, the O vacancy has ended at or partly at the top face, so the values there include its own segregation.", "r²SCAN+rVV10": -0.874, "r²SCAN": -0.867, "PBEsol": -0.898, "LDA": -0.959, "one-shot HSE06": -0.937}, {"member": "monoclinic (P2₁/c), (001)", "note": "Its record lists doubts.", "r²SCAN+rVV10": -1.091, "r²SCAN": -1.002, "PBEsol": -1.04, "LDA": -1.315, "one-shot HSE06": -0.953}, {"member": "monoclinic (P2₁/c), (111)", "note": "Its record lists doubts.", "r²SCAN+rVV10": -0.634, "r²SCAN": -0.649, "PBEsol": -0.584, "LDA": -0.563, "one-shot HSE06": -0.696}, {"member": "polar orthorhombic (Pca2₁), (001), with 2 × (OH⁻ added on the polarisation's positive face and H⁺ added on its negative one)", "note": "Its record lists doubts. With the dopants in the middle, the bonds of a face's layer change by 0.48 Å, though the film passes our mark, so the values that count from it include that rearrangement. Its top is the polarisation's negative face.", "r²SCAN+rVV10": -1.432, "r²SCAN": -1.436, "PBEsol": -1.47, "LDA": -1.553, "one-shot HSE06": -1.521}, {"member": "polar orthorhombic (Pca2₁), (010)", "note": "Its record lists doubts. With the dopants in the middle, the bonds of a face's layer change by 0.38 Å, though the film passes our mark, so the values that count from it include that rearrangement.", "r²SCAN+rVV10": -1.209, "r²SCAN": -1.141, "PBEsol": -1.03, "LDA": -1.109, "one-shot HSE06": -1.061}, {"member": "polar orthorhombic (Pca2₁), (100)", "note": "Its record lists doubts. With the dopants in the second layer, the O vacancy has ended at or partly at the top face, so the values there include its own segregation. With the dopants in the middle, the bonds of a face's layer change by 0.40 Å, though the film passes our mark, so the values that count from it include that rearrangement.", "r²SCAN+rVV10": -0.617, "r²SCAN": -0.561, "PBEsol": -0.75, "LDA": -1.008, "one-shot HSE06": -0.681}, {"member": "polar orthorhombic (Pca2₁), (111), with 1 × (OH⁻ added on the polarisation's positive face and H⁺ added on its negative one)", "note": "Its record lists doubts. With the dopants in the middle, a lower form only narrowly fails our mark for keeping the phase, so no value here counts from there. Its top is the polarisation's negative face.", "r²SCAN+rVV10": -1.302, "r²SCAN": -1.294, "PBEsol": -1.292, "LDA": -1.387, "one-shot HSE06": -1.347}, {"member": "tetragonal (P4₂/nmc), (101)", "note": "Its record lists doubts. With the dopants in the middle, the bonds of a face's layer change by 0.39 Å, though the film passes our mark, so the values that count from it include that rearrangement.", "r²SCAN+rVV10": -1.722, "r²SCAN": -1.767, "PBEsol": -1.745, "LDA": -1.77, "one-shot HSE06": -1.907}], "agreement": {"margin": 0.03, "all methods": {"on_each_member's_sign": {"agree": 9, "disagree": 0}, "on_each_pair's_order": {"agree": 30, "disagree": 3, "too_close_to_tell": 3}}, "r²SCAN against r²SCAN+rVV10": {"on_each_member's_sign": {"agree": 9, "disagree": 0}, "on_each_pair's_order": {"agree": 34, "disagree": 0, "too_close_to_tell": 2}, "mean_difference": 0.0199, "mean_absolute_difference_as_percent_of_the_mean_size": 3.0, "mean_absolute_difference_in_changes_between_members_as_percent_of_their_mean_size": 11.1}, "PBEsol against r²SCAN+rVV10": {"on_each_member's_sign": {"agree": 9, "disagree": 0}, "on_each_pair's_order": {"agree": 33, "disagree": 0, "too_close_to_tell": 3}, "mean_difference": 0.02, "mean_absolute_difference_as_percent_of_the_mean_size": 6.0, "mean_absolute_difference_in_changes_between_members_as_percent_of_their_mean_size": 23.3}, "LDA against r²SCAN+rVV10": {"on_each_member's_sign": {"agree": 9, "disagree": 0}, "on_each_pair's_order": {"agree": 31, "disagree": 2, "too_close_to_tell": 3}, "mean_difference": -0.0794, "mean_absolute_difference_as_percent_of_the_mean_size": 11.5, "mean_absolute_difference_in_changes_between_members_as_percent_of_their_mean_size": 39.8}, "one-shot HSE06 against r²SCAN+rVV10": {"on_each_member's_sign": {"agree": 9, "disagree": 0}, "on_each_pair's_order": {"agree": 33, "disagree": 0, "too_close_to_tell": 3}, "mean_difference": -0.0291, "mean_absolute_difference_as_percent_of_the_mean_size": 8.1, "mean_absolute_difference_in_changes_between_members_as_percent_of_their_mean_size": 25.4}}}, {"quantity": "the change in the top's vacuum level over the bottom's, with the dopants in the top layer, in eV", "methods_and_checks": [{"for": ["antipolar orthorhombic (Pbca), (001)", "monoclinic (P2₁/c), (-111)", "monoclinic (P2₁/c), (001)", "monoclinic (P2₁/c), (111)", "polar orthorhombic (Pca2₁), (010)", "polar orthorhombic (Pca2₁), (100)", "tetragonal (P4₂/nmc), (101)"], "about": "Single points, in VASP unless another code is named, on r²SCAN+rVV10 structures that the learned potential PET-MAD searched, at 0 K with static nuclei. One-shot HSE06 is HSE06's energy and levels on r²SCAN+rVV10's orbitals, without self-consistency. Each member is in the lowest form that was found to keep its phase and its dopants' depth, and their sites in those needn't be alike. It hasn't been checked against measurements. A search with twice the effort, from another seed, found a lower form, by over 0.05 eV a cell, in 3 of 35 of the dopants' depths that keep their phase. The largest gain was 1.05 eV a cell, or 70% of their mean solution energy. A doped film often has several nearly tied forms, and which is lowest can change the vacuum's step by 1 eV, or as much as its whole size."}, {"for": ["polar orthorhombic (Pca2₁), (001), with 2 × (OH⁻ added on the polarisation's positive face and H⁺ added on its negative one)", "polar orthorhombic (Pca2₁), (111), with 1 × (OH⁻ added on the polarisation's positive face and H⁺ added on its negative one)"], "about": "Single points, in VASP unless another code is named, on r²SCAN+rVV10 structures that the learned potential PET-MAD searched, at 0 K with static nuclei. One-shot HSE06 is HSE06's energy and levels on r²SCAN+rVV10's orbitals, without self-consistency. Each member is in the lowest form that was found to keep its phase and its dopants' depth, and their sites in those needn't be alike. It hasn't been checked against measurements. A search with twice the effort, from another seed, found a lower form, by over 0.05 eV a cell, in 3 of 35 of the dopants' depths that keep their phase. The largest gain was 1.05 eV a cell, or 70% of their mean solution energy. With hydrogen on the faces, the levels depend on which of several nearly tied arrangements is lowest. In 33 of our first 94 watered films with several forms, those within 0.1 eV of each other differed by over 0.5 eV in the vacuum's step, and by up to 1.9 eV, or 30% of an ionisation energy. A doped film often has several nearly tied forms, and which is lowest can change the vacuum's step by 1 eV, or as much as its whole size."}], "members": [{"member": "antipolar orthorhombic (Pbca), (001)", "note": "Its record lists doubts. With the dopants in the second layer, the O vacancy has ended at or partly at the top face, so the values there include its own segregation. Both faces are grooved, as each outer plane has only half of its cations, in ridges. The layers here are equal groups of cations in order of height, so the top one is the ridge and half of the plane under it, and the second has the rest of that plane and half of the next. The middle has that one's other half, so a dopant there can lie as near a face as one in the second layer. Depths count from halfway up the ridge.", "r²SCAN+rVV10": -1.43, "r²SCAN": -1.44, "PBEsol": -1.37, "LDA": -1.37}, {"member": "monoclinic (P2₁/c), (-111)", "note": "Its record lists doubts. With the dopants in the second layer, the O vacancy has ended at or partly at the top face, so the values there include its own segregation.", "r²SCAN+rVV10": -1.25, "r²SCAN": -1.25, "PBEsol": -1.22, "LDA": -1.22}, {"member": "monoclinic (P2₁/c), (001)", "note": "Its record lists doubts. "}, {"member": "monoclinic (P2₁/c), (111)", "note": "Its record lists doubts.", "r²SCAN+rVV10": -0.34, "r²SCAN": -0.35, "PBEsol": -0.35, "LDA": -0.35}, {"member": "polar orthorhombic (Pca2₁), (001), with 2 × (OH⁻ added on the polarisation's positive face and H⁺ added on its negative one)", "note": "Its record lists doubts. With the dopants in the middle, the bonds of a face's layer change by 0.48 Å, though the film passes our mark, so the values that count from it include that rearrangement. Its top is the polarisation's negative face.", "r²SCAN+rVV10": 0.76, "r²SCAN": 0.75, "PBEsol": 0.73, "LDA": 0.75}, {"member": "polar orthorhombic (Pca2₁), (010)", "note": "Its record lists doubts. With the dopants in the middle, the bonds of a face's layer change by 0.38 Å, though the film passes our mark, so the values that count from it include that rearrangement.", "r²SCAN+rVV10": -1.39, "r²SCAN": -1.4, "PBEsol": -1.3, "LDA": -1.31}, {"member": "polar orthorhombic (Pca2₁), (100)", "note": "Its record lists doubts. With the dopants in the second layer, the O vacancy has ended at or partly at the top face, so the values there include its own segregation. With the dopants in the middle, the bonds of a face's layer change by 0.40 Å, though the film passes our mark, so the values that count from it include that rearrangement.", "r²SCAN+rVV10": -1.21, "r²SCAN": -1.21, "PBEsol": -1.17, "LDA": -1.16}, {"member": "polar orthorhombic (Pca2₁), (111), with 1 × (OH⁻ added on the polarisation's positive face and H⁺ added on its negative one)", "note": "Its record lists doubts. With the dopants in the middle, a lower form only narrowly fails our mark for keeping the phase, so no value here counts from there. Its top is the polarisation's negative face.", "r²SCAN+rVV10": -0.78, "r²SCAN": -0.78, "PBEsol": -0.73, "LDA": -0.72}, {"member": "tetragonal (P4₂/nmc), (101)", "note": "Its record lists doubts. With the dopants in the middle, the bonds of a face's layer change by 0.39 Å, though the film passes our mark, so the values that count from it include that rearrangement.", "r²SCAN+rVV10": -0.79, "r²SCAN": -0.79, "PBEsol": -0.78, "LDA": -0.78}]}]}